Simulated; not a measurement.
{"formula": "Sc3AuCN", "space_group": "P-3m1", "property": "relaxed structure and formation energy", "method": {"name": "r²SCAN", "program": "dft", "known_error": "On alloys and other crystals with few anions or none in our tests, it missed measured formation enthalpies by 0.05 eV per atom and volumes by 1.5% on average. Its competing phases and elements may have used any of our builds. Put on one zero, their energies agreed within 0.13 meV per atom in nine of ten, but about one magnetic run in fifty ended in another state."}, "notes": ["A learned potential took the relaxation's first steps, and DFT finished it. No distortion of lower symmetry was looked for, except any that an order of spins or orbitals brings, so the crystal may be unstable against one.", "In our tests the cohesive energies of 22 transition metals missed by 0.4 eV per atom on average, and a compound carries its elements' errors in proportion.", "The states at the Fermi level are averaged over about 0.1 eV.", "A label such as Sc1 counts that element's sites, in the structure's order.", "Our list of phases has no other structure of this formula, so none was compared."], "values": {"formation_energy_eV_per_atom": -1.122, "energy_above_hull_meV_per_atom": 96, "cohesive_energy_eV_per_atom": 5.77, "band_gap_eV": 0.0, "states_at_fermi_level_per_eV_per_atom": 0.31, "unenhanced_sommerfeld_coefficient_mJ_per_K2_per_mol_of_atoms": 0.74, "density_g_per_cm3": 6.65, "volume_Å3_per_atom": 14.89, "magnetic_order": "antiferromagnetic", "kind_of_order_is_decided_in_this_method": true, "net_moment_μB_per_formula_unit": 0.0, "formation_energy_with_spin_orbit_eV_per_atom": -1.123, "band_gap_with_spin_orbit_eV": 0.0, "states_at_fermi_level_with_spin_orbit_per_eV_per_atom": 0.33, "dimensions_of_bonding": 3, "is_polar": false, "nearest_neighbours_Å": {"Sc–C": 2.19, "Sc–N": 2.22, "Sc–Au": 2.86}, "neighbours": {"Sc1": "6 N at 2.32 Å and 12 Sc (6 at 3.11 and 6 at 3.31 Å) [ScN₆ octahedron]", "Sc2": "6 C at 2.39 Å and 12 Sc (6 at 3.16 and 6 at 3.31 Å) [ScC₆ octahedron]", "Sc3": "3 N at 2.22 Å, 3 Au at 2.86 Å and 9 Sc (3 at 3.11 and 6 at 3.31 Å)", "Sc4": "3 C at 2.19 Å, 3 Au at 3.01 Å and 9 Sc (3 at 3.16 and 6 at 3.31 Å)", "Au": "6 Sc (3 at 2.86 and 3 at 3.01 Å) and 6 Au at 3.31 Å", "C": "6 Sc (3 at 2.19 and 3 at 2.39 Å) [CSc₆ octahedron, angles 87 to 98°]", "N": "6 Sc (3 at 2.22 and 3 at 2.32 Å) [NSc₆ octahedron, angles 86 to 96°]"}, "lowest_mixture_of_other_formulas": [{"formula": "Sc4C3", "space_group": "I-43d", "share_of_atoms": 0.333, "formation_energy_eV_per_atom": -0.641, "structure_is_from": "the Materials Project"}, {"formula": "ScN", "space_group": "Fm-3m", "share_of_atoms": 0.333, "formation_energy_eV_per_atom": -2.18, "structure_is_from": "the Materials Project"}, {"formula": "ScAu2", "space_group": "I4/mmm", "share_of_atoms": 0.214, "formation_energy_eV_per_atom": -0.874, "structure_is_from": "the Materials Project"}, {"formula": "Sc3AuC", "space_group": "Pnma", "share_of_atoms": 0.119, "formation_energy_eV_per_atom": -0.76, "structure_is_from": "OQMD"}], "energy_above_that_mixture_meV_per_atom": 96}, "structure": {"cell": {"a": 3.308, "c": 18.853}, "sites": [["Sc", "1a", 0, 0, 0], ["Sc", "1b", 0, 0, 0.5], ["Sc", "2d", "1/3", "2/3", 0.13], ["Sc", "2d", "1/3", "2/3", 0.3661], ["Au", "2c", 0, 0, 0.2429], ["C", "2d", "1/3", "2/3", 0.5766], ["N", "2d", "1/3", "2/3", 0.9299]], "relaxed_in": "r²SCAN", "before_relaxation": {"source": "a calculated one from the Open Quantum Materials Database", "space_group": "P-3m1", "cell": {"a": 3.31, "c": 18.942}, "sites": [["Sc", "1a", 0, 0, 0], ["Sc", "1b", 0, 0, 0.5], ["Sc", "2d", "1/3", "2/3", 0.1293], ["Sc", "2d", "1/3", "2/3", 0.3666], ["Au", "2c", 0, 0, 0.2437], ["C", "2d", "1/3", "2/3", 0.5761], ["N", "2d", "1/3", "2/3", 0.9295]]}}, "notes_on_the_results": {"notes": ["The values with spin–orbit coupling rest on a further run, with no atom moved and the spins started along c. All the others leave it out. The coupling's change in the states at the Fermi level is only rough, above all near a band's edge, since its tetrahedra aren't corrected for the bands' curvature.", "The hull is built from a list of measured and predicted phases of these elements, in the same method. Most of those were relaxed by a learned potential and then loosely by DFT, which in a few left the potential's cell as it was. Unlike the crystal, the competing phases and elements weren't searched for opposed orders of spins that no one atom holds, which could lower some of them.", "Through its 0 to 6 C and 0 to 6 N, each Sc shares edges with 3 to 12 Sc, and corners with 6 to 9 Sc (Sc–N/C–Sc 96 to 176°). That count leaves out Au.", "The formation energy is relative to hcp Sc (ferromagnetic in r²SCAN, unlike the real metal; the moments lower that metal by about 40 meV per Sc atom), fcc Au, graphite and N₂ molecules.", "Each spin is spread over several atoms or lies between them. The spin density's absolute value adds up to 0.50 μB per formula unit, and the moments within atomic spheres, without their signs, to 0.17. The state that counts as parallel spins has a net moment of 0.42 μB per formula unit. DFT often gives a metal weak moments that the real one lacks, so this one's may not be real."]}, "run_times": {"relaxation_and_ground_state": ["The learned potential PET-MAD, first guess at the structure, which DFT may not use (12 atoms): 16 s on 4 vCPUs (AMD EPYC).", "r²SCAN single point, 11 runs (12 atoms): from 9 s (225 k-points, light settings) to 24 s (225 k-points, spin-polarised, light settings) on 4 vCPUs (AMD EPYC), summing to 3.0 min.", "r²SCAN single point, 4 runs (spin-polarised): from 13 s (24 atoms, 121 k-points, light settings) to 35 s (24 atoms, 144 k-points, light settings) on 16 vCPUs (AMD EPYC), summing to 84 s.", "r²SCAN relaxation, 3 runs (12 atoms): from 9 s (242 k-points, 4 steps) to 23 s (576 k-points, spin-polarised, 5 steps) on 16 vCPUs, summing to 51 s.", "r²SCAN single point, 18 runs (spin-polarised): from 13 s (12 atoms, 144 k-points, light settings) to 6.5 min (24 atoms, 800 k-points) on 4 vCPUs (Intel Xeon), summing to 29 min.", "r²SCAN single point with band energies (24 atoms, 450 k-points, bands at 92 k-points, spin-polarised): 64 s on 16 vCPUs (Intel Xeon).", "r²SCAN single point with density of states (24 atoms, 81 k-points, 648-point k-mesh for the density of states, spin-polarised): 77 s on 4 vCPUs (Intel Xeon).", "r²SCAN+SOC single point with density of states (24 atoms, 81 k-points, 648-point k-mesh for the density of states): 10 min on 16 vCPUs (Intel Xeon).", "Together these used 5.8 vCPU-hours."]}}